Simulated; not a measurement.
{"material": "amorphous Nd₀.₉Si₀.₁O₁.₅₅ on GaN", "family": "amorphous insulators on GaN and silicon carbide", "design": {"channel": "GaN", "host": "Nd", "guest": "Si", "share": 0.1, "nitrogen": 0}, "what": "one cell of amorphous Nd₀.₉Si₀.₁O₁.₅₅", "formula": "Nd34O59Si4", "method": "Quenched from the melt with the learned potential PET-MAD, which also gave the vibrations, and relaxed with its cell in r²SCAN (our DFT code). The gap with vibrations is from one snapshot, so its difference from the gap at rest is noisy. A gap is at Γ. It passes over one filled level for every 20 anions, and up to as many empty ones that are spread over fewer than ten atoms. The optical permittivity is from r²SCAN in VASP.", "check_against_measurements": {"summary": "Barriers for holes were compared with 18 photoemission values from three groups, mostly of simple oxides on GaN. A change of insulator within one group's values was 0.63 eV off, against 1.03 eV for predicting no change, but among the metal oxides alone it was hardly better than predicting no change. Barriers for electrons failed the same check (1.6 eV off, no better than no change), and oxynitrides, the interface's own dipole and the other properties are unchecked.", "properties": {"barrier for holes": {"bar": "missed, with an error in a change of 0.63 eV, where 0.5 was allowed and predicting no change gives 1.03", "least_change_taken_as_resolved": "0.65 eV"}}, "failed": {"barrier for electrons": "an error in a change of 1.63 eV, against a bar of 0.50 and 1.60 for predicting no change"}}, "known_limit": "Against 12 measured cases on GaN and SiC, ten of this method's conduction edges were within about 0.8 eV, as often high as low. MgO's was about 3 eV too low, and that of an oxide of Al and Ti 1.5 eV too high. So a change in the barrier for electrons between insulators was no better than predicting none. Where our DFT code holds a lanthanide's 4f shell in the core, it uses pslibrary's PAW files with an added f projector. That projector was set by agreement with VASP, so a repeat in VASP isn't wholly independent.", "caveats": ["The learned potential treated Nd as La. DFT has Nd with its 4f shell in the core, so the edges leave out any 4f levels.", "By our own rule, a cell is partly crystallised if its cations' strongest Bragg peak is over half a perfect crystal's. Glassy ones have 0.15 to 0.4 of it, and some lie between.", "The hybrid's gaps of these glasses can miss those of real films by about 2 eV either way. Silica's is 9.9 eV against a measured 8.9 (Afanas'ev and Stesmans, 2000), and MgO's barriers on GaN are 2.3 eV for holes and 0.1 for electrons, against a measured 1.2 and 2.8 (Supardan and colleagues, 2019)."], "quench_ps": 13.8, "partly_crystallised": false, "density_g_cm3": 6.347, "optical_permittivity_zz": 3.919, "gap_ev": {"r2scan": 3.836, "hse06": 4.784, "dielectric_dependent_pbe0": 5.56, "dielectric_dependent_pbe0_with_vibrations": 5.246}, "cations": {"Nd": {"anions_around": 6.5, "median_bond_angstrom": 2.415}, "Si": {"anions_around": 4.0, "median_bond_angstrom": 1.639}}, "largest_force_left_ev_angstrom": 0.017, "structure_from_learned_potential": {"lattice_angstrom": [[11.853, 0.0, 0.0], [0.0, 11.853, 0.0], [0.0, 0.0, 11.853]], "sites_fractional": [["Nd", 0.5692, 0.0703, 0.1827], ["O", 0.9739, 0.6662, 0.1348], ["O", 0.6525, 0.4354, 0.2919], ["Si", 0.0317, 0.3193, 0.1735], ["Nd", 0.8115, 0.768, 0.8007], ["Nd", 0.0148, 0.6567, 0.5794], ["Nd", 0.2912, 0.3053, 0.3579], ["Nd", 0.7676, 0.7295, 0.1387], ["O", 0.8018, 0.7034, 0.5696], ["O", 0.9271, 0.335, 0.2619], ["O", 0.5772, 0.2702, 0.0645], ["Nd", 0.2891, 0.7166, 0.7904], ["O", 0.6889, 0.7533, 0.9583], ["O", 0.9591, 0.1357, 0.5083], ["O", 0.409, 0.8766, 0.4894], ["Nd", 0.5489, 0.8772, 0.8826], ["Nd", 0.1344, 0.0595, 0.1927], ["O", 0.2275, 0.1187, 0.0239], ["Nd", 0.3827, 0.2459, 0.0722], ["Si", 0.8293, 0.8022, 0.4741], ["O", 0.4987, 0.0479, 0.0071], ["O", 0.962, 0.6828, 0.8864], ["O", 0.1828, 0.3547, 0.7026], ["O", 0.169, 0.4474, 0.4184], ["Nd", 0.9902, 0.3373, 0.4786], ["Nd", 0.5909, 0.3033, 0.4362], ["O", 0.0909, 0.4623, 0.8674], ["O", 0.3661, 0.2013, 0.8341], ["Nd", 0.7546, 0.3925, 0.7117], ["Nd", 0.2863, 0.0263, 0.8436], ["Nd", 0.5748, 0.6503, 0.6446], ["O", 0.425, 0.434, 0.4055], ["Si", 0.8324, 0.9991, 0.1214], ["O", 0.2249, 0.0355, 0.3736], ["Nd", 0.3185, 0.575, 0.4898], ["Nd", 0.8822, 0.1464, 0.8788], ["O", 0.3937, 0.5596, 0.6636], ["Nd", 0.5729, 0.8228, 0.3713], ["O", 0.1618, 0.5823, 0.689], ["O", 0.1543, 0.6962, 0.4526], ["Nd", 0.7444, 0.3295, 0.1461], ["O", 0.9836, 0.4556, 0.6622], ["O", 0.5072, 0.6566, 0.4391], ["O", 0.6993, 0.1973, 0.2802], ["O", 0.7748, 0.1, 0.0458], ["Nd", 0.2606, 0.8436, 0.3656], ["Nd", 0.0838, 0.5882, 0.2914], ["O", 0.9572, 0.8437, 0.5037], ["O", 0.0743, 0.1157, 0.7992], ["O", 0.7239, 0.5817, 0.781], ["O", 0.6108, 0.0995, 0.4755], ["O", 0.7336, 0.9444, 0.2036], ["Nd", 0.1497, 0.2689, 0.897], ["O", 0.1836, 0.8849, 0.7284], ["Nd", 0.4113, 0.0693, 0.4678], ["Nd", 0.0576, 0.7935, 0.0208], ["O", 0.1865, 0.8693, 0.1668], ["O", 0.5211, 0.0304, 0.7582], ["O", 0.2172, 0.6931, 0.9716], ["O", 0.0745, 0.4456, 0.1338], ["O", 0.4864, 0.6957, 0.822], ["O", 0.9531, 0.5439, 0.4323], ["O", 0.6486, 0.8338, 0.7126], ["O", 0.4408, 0.9099, 0.2521], ["O", 0.5695, 0.3807, 0.8069], ["Nd", 0.8192, 0.0872, 0.3811], ["O", 0.8011, 0.7383, 0.3548], ["Nd", 0.3906, 0.3601, 0.712], ["Nd", 0.5703, 0.1878, 0.8752], ["O", 0.6382, 0.4768, 0.5674], ["Nd", 0.5904, 0.5592, 0.9322], ["O", 0.7468, 0.9115, 0.4763], ["Nd", 0.254, 0.5194, 0.0532], ["O", 0.7474, 0.5287, 0.0652], ["O", 0.8522, 0.3432, 0.8861], ["O", 0.1316, 0.2531, 0.2415], ["Nd", 0.3691, 0.7872, 0.1054], ["O", 0.4355, 0.1783, 0.2874], ["O", 0.355, 0.866, 0.9175], ["Nd", 0.0311, 0.9976, 0.6405], ["O", 0.8706, 0.9689, 0.7433], ["O", 0.0012, 0.253, 0.0565], ["O", 0.2887, 0.6541, 0.2511], ["Si", 0.1044, 0.4636, 0.7303], ["O", 0.9301, 0.0442, 0.2086], ["O", 0.8836, 0.9012, 0.0399], ["Nd", 0.9265, 0.5102, 0.9737], ["O", 0.3428, 0.3963, 0.186], ["O", 0.5881, 0.713, 0.2116], ["Nd", 0.486, 0.5429, 0.2491], ["O", 0.4373, 0.5999, 0.0573], ["O", 0.732, 0.1813, 0.7557], ["Nd", 0.6829, 0.0168, 0.6463], ["O", 0.4098, 0.249, 0.5463], ["O", 0.802, 0.3426, 0.4958], ["Nd", 0.7576, 0.538, 0.4238], ["O", 0.3102, 0.3801, 0.9439]]}, "structure_after_r2scan": {"lattice_angstrom": [[12.043, -0.118, -0.321], [-0.118, 11.593, -0.306], [-0.321, -0.306, 11.188]], "sites_fractional": [["Nd", 0.582, 0.061, 0.1796], ["O", 0.9535, 0.6762, 0.0958], ["O", 0.6559, 0.4329, 0.2815], ["Si", 0.0281, 0.3479, 0.2048], ["Nd", 0.7985, 0.76, 0.7714], ["Nd", 0.0259, 0.6539, 0.6071], ["Nd", 0.2932, 0.2943, 0.353], ["Nd", 0.7559, 0.7339, 0.1377], ["O", 0.819, 0.6779, 0.5583], ["O", 0.9086, 0.4074, 0.2302], ["O", 0.571, 0.3312, 0.0116], ["Nd", 0.2999, 0.7111, 0.7977], ["O", 0.7161, 0.7964, 0.9485], ["O", 0.9856, 0.1252, 0.534], ["O", 0.3863, 0.8715, 0.4813], ["Nd", 0.5572, 0.8673, 0.8598], ["Nd", 0.1112, 0.0798, 0.1904], ["O", 0.2371, 0.1307, 0.0392], ["Nd", 0.4003, 0.2603, 0.0642], ["Si", 0.8454, 0.7802, 0.465], ["O", 0.4979, 0.0821, 0.9934], ["O", 0.9695, 0.699, 0.8247], ["O", 0.1355, 0.3394, 0.7231], ["O", 0.221, 0.403, 0.5047], ["Nd", 0.0354, 0.3223, 0.5217], ["Nd", 0.5797, 0.2977, 0.4193], ["O", 0.0767, 0.4622, 0.916], ["O", 0.3509, 0.1927, 0.8028], ["Nd", 0.7641, 0.3713, 0.7009], ["Nd", 0.2984, 0.0223, 0.8705], ["Nd", 0.5636, 0.6002, 0.6393], ["O", 0.4346, 0.4301, 0.407], ["Si", 0.8438, 0.0237, 0.1264], ["O", 0.2357, 0.0681, 0.3546], ["Nd", 0.3122, 0.5782, 0.4609], ["Nd", 0.8691, 0.1299, 0.88], ["O", 0.3731, 0.5685, 0.651], ["Nd", 0.5594, 0.82, 0.3998], ["O", 0.1593, 0.5686, 0.7303], ["O", 0.1464, 0.6945, 0.4484], ["Nd", 0.7427, 0.331, 0.1192], ["O", 0.9598, 0.4639, 0.7038], ["O", 0.5062, 0.646, 0.4446], ["O", 0.7009, 0.2038, 0.2721], ["O", 0.7709, 0.1193, 0.052], ["Nd", 0.2305, 0.8477, 0.359], ["Nd", 0.0284, 0.616, 0.2866], ["O", 0.9664, 0.8316, 0.518], ["O", 0.052, 0.1064, 0.8283], ["O", 0.7352, 0.5611, 0.7948], ["O", 0.6174, 0.0773, 0.4546], ["O", 0.7513, 0.9412, 0.1831], ["Nd", 0.1407, 0.2631, 0.9206], ["O", 0.1866, 0.8787, 0.7531], ["Nd", 0.4157, 0.0596, 0.4394], ["Nd", 0.0574, 0.802, 0.9954], ["O", 0.1449, 0.8837, 0.1745], ["O", 0.5266, 0.0171, 0.736], ["O", 0.2229, 0.7032, 0.9833], ["O", 0.1098, 0.4613, 0.1931], ["O", 0.4964, 0.6793, 0.827], ["O", 0.9884, 0.515, 0.4552], ["O", 0.6303, 0.8048, 0.668], ["O", 0.4591, 0.928, 0.2568], ["O", 0.5411, 0.3915, 0.7562], ["Nd", 0.8202, 0.1159, 0.4056], ["O", 0.852, 0.7033, 0.3366], ["Nd", 0.3399, 0.3625, 0.682], ["Nd", 0.5462, 0.2, 0.8294], ["O", 0.6642, 0.4531, 0.5476], ["Nd", 0.5725, 0.5212, 0.9282], ["O", 0.7562, 0.8824, 0.4567], ["Nd", 0.2465, 0.5228, 0.0625], ["O", 0.7336, 0.5396, 0.0582], ["O", 0.836, 0.3351, 0.9094], ["O", 0.0822, 0.2741, 0.3143], ["Nd", 0.394, 0.7768, 0.1146], ["O", 0.4546, 0.1909, 0.2695], ["O", 0.3841, 0.862, 0.9299], ["Nd", 0.0291, 0.9855, 0.6606], ["O", 0.8526, 0.9609, 0.738], ["O", 0.0269, 0.2583, 0.087], ["O", 0.3027, 0.6797, 0.2601], ["Si", 0.0845, 0.4623, 0.7713], ["O", 0.9208, 0.08, 0.2404], ["O", 0.9331, 0.9718, 0.0334], ["Nd", 0.8882, 0.5317, 0.938], ["O", 0.3396, 0.4, 0.191], ["O", 0.5821, 0.7253, 0.2162], ["Nd", 0.5009, 0.5367, 0.253], ["O", 0.4362, 0.5874, 0.0587], ["O", 0.7214, 0.1771, 0.7374], ["Nd", 0.6801, 0.0, 0.6317], ["O", 0.4085, 0.2383, 0.5315], ["O", 0.8323, 0.3087, 0.497], ["Nd", 0.7972, 0.4943, 0.4179], ["O", 0.3018, 0.3828, 0.9339]]}, "run_times": ["r²SCAN and HSE06 on the channel's crystal in our DFT code (4 atoms): 11 s on 16 vCPUs (Intel Xeon).", "melt, quench and vibrations of the glass with PET-MAD, 6 runs (97 atoms): 2,297 to 3,322 s each on 4 vCPUs (AMD EPYC).", "r²SCAN relaxation of the glass in our DFT code, 6 runs (97 atoms): 269 to 788 s each on 16 vCPUs (Intel Xeon).", "levels of the glass in our DFT code, once with HSE06 and twice with dielectric-dependent PBE0, 6 runs (97 atoms): 354 to 674 s each on 16 vCPUs (Intel Xeon).", "melt and quench of the insulator on the channel with PET-MAD, 10 runs (279 atoms): 1,305 to 2,362 s each on 16 vCPUs (AMD EPYC).", "r²SCAN relaxation of the stack in our DFT code, 10 runs (369 atoms): 672 to 2,217 s each on 16 vCPUs (Intel Xeon)."]}